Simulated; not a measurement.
{"formula": "InTiIrO6", "space_group": "P4_2nm", "property": "effective masses", "method": {"name": "r²SCAN without spin–orbit coupling or phonons, as the bare bands' conductivity masses, averaged over each edge's carriers at 300 K", "program": "The DFT code and BoltzTraP2 26.3.1", "known_error": "We have no test on magnets or on bands as narrow as its holes', whose masses depend strongly on the functional, and whose real carriers often hop as small polarons."}, "notes": ["A carrier's mass is the harmonic mean over directions.", "The distance to the next band is the least at one k-point, among the states within 0.1 eV of the edge.", "The masses are averaged over magnetic domains.", "Spin–orbit coupling on its heavy atoms can change the masses markedly.", "The moments are held in their order, which a real crystal may have lost at 300 K. Another order, even of nearly the same energy, can halve or double a heavy mass.", "The remaining notes are on the crystal's structure and ground state.", "The magnetic orders were compared without spin–orbit coupling, which is strong on Ir, and can change which is lowest.", "r²SCAN can choose the wrong magnetic order, or give one to a crystal that really has none."], "caution": "Some of these results are doubtful; see the notes after them.", "values": {"electron_mass_mₑ": 2.5, "electron_masses_by_direction_mₑ": {"in the ab plane": 2.2, "along c": 3.2}, "electron_density_of_states_mass_mₑ": 2.2, "effective_density_of_conduction_states_at_300_K_per_cm3": 8.1e+19, "distance_to_the_next_conduction_band_of_its_spin_eV": 0.04, "hole_mass_mₑ": 3.9, "hole_masses_by_direction_mₑ": {"in the ab plane": 11, "along c": 1.8}, "hole_density_of_states_mass_mₑ": 5.1, "effective_density_of_valence_states_at_300_K_per_cm3": 2.9e+20, "distance_to_the_next_valence_band_of_its_spin_eV": 0.04}, "structure": {"cell": {"a": 4.655, "c": 9.427}, "sites": [["In", "2a", 0, 0, 0], ["Ti", "2a", 0, 0, 0.3341], ["Ir", "2a", 0, 0, 0.6665], ["O", "4c", 0.1803, 0.1803, 0.4983], ["O", "4c", 0.2032, 0.2032, 0.8211], ["O", "4c", 0.2091, 0.2091, 0.1783]], "relaxed_in": "r²SCAN", "starting_structure": "a calculated one from the Alexandria database"}, "ground_state": {"method": "r²SCAN", "program": "dft", "energy_above_hull_meV_per_atom": 58, "magnetic_order": "antiferromagnetic"}, "notes_on_the_results": {"notes": ["The gap of these bands, 0.36 eV, is well under HSE06's, 1.53, but HSE06 can overstate the gaps of such compounds, so either may be the nearer.", "The real crystal may be a metal, without these band edges.", "The magnetic cell is twice as large as the crystal's primitive cell. That folds the bands, so the next band can be the same one, brought from another wavevector.", "The remaining notes are on the crystal's structure and ground state.", "The ground state's band edges weren't searched for again with spin–orbit coupling, so its gap with that may be too wide.", "Without a U, the gap in r²SCAN of a compound with moments on an open d shell can be several times too narrow.", "By the formula's charges, its Ir has four 5d electrons, and in an octahedron spin–orbit coupling usually leaves such an ion with no moment (J = 0). So the real crystal may well have no moments on Ir, and no order of them. In our tests K₂OsBr₆ and Ba₂YIrO₆ kept their moments even with the coupling, though both are really non-magnetic (Warzanowski et al., doi:10.1103/PhysRevB.108.125120, 2023; and Hammerath et al., arXiv:1707.06027, 2017)."]}, "run_times": {"this_property": ["r²SCAN single point with band energies, 5 runs (36 atoms, 96 k-points, spin-polarised): from 87 s (bands at 36 k-points) to 9.2 min (bands at 320 k-points) on 16 vCPUs (Intel Xeon), summing to 31 min.", "BoltzTraP2, band interpolation and Boltzmann transport (36 atoms, 20 bands, 415 irreducible k-points): 8 s on 4 vCPUs (AMD EPYC).", "Together these used 8.2 vCPU-hours."]}}